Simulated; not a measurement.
{"formula": "Pd3Sn2As", "space_group": "Cmc2_1", "property": "optical response and colour of a metal", "method": {"name": "r²SCAN", "program": "dft", "known_error": "In our tests on 21 metals, its reflectance near 633 nm missed the measured one by 4 percentage points in the median, but by 19 to 28 in copper, TiN and AuAl₂, and in an earlier test by 38 in VN."}, "notes": ["The spectrum is that of independent particles, without local fields or spin–orbit coupling. The free electrons' damping isn't calculated, but taken as 0.1 eV. The transitions between bands are smeared by 0.1 eV, and their lifetimes, which would smooth peaks and dips, are left out.", "A reflectance is a flat surface's at normal incidence, and the colour is that of its mirror reflection in daylight. They and ε are means over polarisations. The film is free-standing and has that mean ε, and the sunlight is AM1.5G. The sphere is far smaller than the wavelength, and a value for a range is a mean over photon energy.", "The lowest plasmon is taken as the first energy at which ε₁ rises through zero with an ε₂ under 2, or under 5 if that zero is sharp. The strongest peak of energy loss can lie far higher. Over 8 eV ε₁ often grazes zero, so the plasmon can be many eV wide, and another zero could have counted. Its energy hasn't been tested against measurement."], "values": {"unscreened_plasma_energy_of_free_electrons_eV": 3.82, "least_unscreened_plasma_energy_over_polarisations_eV": 3.54, "polarisation_of_plasmon_and_onset": "along b", "lowest_plasmon_eV": 15.34, "interband_onset_eV": null, "reflectance_percent": {"450 nm": 55, "550 nm": 59, "633 nm": 58, "650 nm": 59}, "permittivity_at_633_nm": {"ε1": -3.7, "ε2": 21}, "interband_ε2": {"0.5 eV": 100, "0.75 eV": 57, "1 eV": 43, "1.25 eV": 33, "1.5 eV": 30, "2 eV": 21, "3 eV": 14, "5 eV": 6.9}, "plasmonic_quality_−ε1/ε2_at_633_nm": 0.18, "colour_CIELAB": {"L*": 81, "a*": -1, "b*": 3, "C*": 3}, "sunlight_absorbed_by_an_opaque_piece_percent": 37, "daylight_through_a_10_nm_film_percent": 22, "width_of_hyperbolic_range_eV": 0.0, "absorption_of_a_small_sphere_in_water_um2_per_um3": {"400 to 700 nm": 15, "700 to 1350 nm": 4.5}, "mean_interband_ε2_from_800_to_2500_nm": 47}, "structure": {"cell": {"a": 11.662, "b": 6.879, "c": 5.668}, "sites": [["Pd", "4a", 0, 0.0467, 0], ["Pd", "8b", 0.1349, 0.4597, 0.0095], ["Sn", "8b", 0.1761, 0.1655, 0.7159], ["As", "4a", 0, 0.3005, 0.3102]], "relaxed_in": "r²SCAN", "starting_structure": "a calculated one, made by putting other elements into a structure from the Materials Project or the Crystallography Open Database and relaxing it with the learned potential PET-OMat"}, "ground_state": {"method": "r²SCAN", "program": "dft", "energy_above_hull_meV_per_atom": 27, "magnetic_order": "none"}, "notes_on_the_results": {"notes": ["The free electrons' plasma energy is 3.82 eV (3.8 along a, 4.1 along b and 3.5 along c). The plasmon is given for light polarised along b, where the crystal conducts best. With the transitions between bands, the lowest plasmon lies at 15.34 eV, where that polarisation's ε₁ rises through zero and ε₂, with the free electrons' part, is 1.1.", "For light polarised along b, the ε₂ of the transitions between bands is already over 1 at 0.3 eV, the lowest energy that is looked at, so no onset is given. A clear window, in which it stays under 1 just above the plasmon, is looked for only where the plasmon lies under 5 eV.", "At 633 nm, by axis, ε is −9.0 + 21i along a, −4.7 + 23i along b and 2.5 + 19i along c. Depending on the polarisation, it reflects 64% along a, 60% along b and 51% along c, a contrast of 13 points.", "The absorption of a small sphere of it in water has no strong, clear peak between 0.5 and 5 eV, but rises to 73 μm² per μm³ by 5 eV. The sphere's plasmon needs ε₁ near −3.5 and a small ε₂.", "From 1.30 eV to 1.66 eV, ε₁ is negative for one polarisation and positive for another, and that is the widest of several such stretches. But to count as hyperbolic it has to be larger in size than ε₂ in both, and no such range is 0.05 eV wide. Within that stretch it comes nearest at 1.48 eV, where ε is −14 + 31i along a, −7.0 + 35i along b and 1.9 + 25i along c."]}, "run_times": {"this_property": ["r²SCAN single point with independent-particle optics (12 atoms, 256 k-points, 64-point k-mesh for the optics, 196 bands, k·p interpolation between the k-points): 1.9 min on 4 vCPUs (Intel Xeon 6975P-C)."]}}